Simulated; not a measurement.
{"series": "On FeF₃(01-12) at its fivefold site, one Fe atom takes 2 of an anionic ligand in exchange for the surface's halide", "what_changes": "the ligand", "about": "These values are gathered from the members' own records, and the series may have further members that aren't given here. A pair of members is compared in the methods that have both. The methods disagree on it if two put it in opposite orders, each by more than any stated margin, and it's otherwise too close to tell if one is within that margin. Signs are counted likewise. A percentage is null where the mean size is within the margin. Agreement between methods doesn't show that they're right.", "quantities": [{"quantity": "the energy to take up the last ligand from its acid, in eV", "methods_and_checks": ["A model of a step in thermal atomic layer etching. Materials and reagents are varied systematically, so this pair needn't be a known or workable etch. Each value is the energy of its equation's right side less the left, so a large positive one is a very unfavourable step. What isn't in square brackets is a gas. Each gas is the one written molecule, though some would condense or form dimers, as those of Al and Ga do strongly. Plane-wave PAW DFT, with no zero-point terms. Learned potentials proposed the structures, r²SCAN+rVV10 converged them, and any other method is a single point on those. RPBE has no dispersion term, so can put a state that dispersion binds, as it does a large adsorbed molecule, far too high. This sort missed our check against the temperatures at which chlorosilanes and TiCl₄ begin to etch fluoride powders, which tests only an order. Over 17 cases, the energy of an atom's whole removal from one flat face in r²SCAN+rVV10 put 28 of 38 like pairs (74%) in the measured order, where the mark was 75% and chance gives 50%. Those cases rest on seven slabs, and no other ligand or sort of surface was tested. With two or more ligands on the atom, one search alone can miss a far lower form. "], "members": [{"member": "CH₃", "note": "[Fe with 1 CH₃] + CH₄ → [Fe with 2 CH₃] + HF. In the surface with 1 CH₃ on its Fe atom and 1 F fewer, the gap has all but closed in r²SCAN+rVV10, and the methods can differ much over that. In the surface with 2 CH₃ on its Fe atom and 2 F fewer, the gap has all but closed in r²SCAN+rVV10, and the methods can differ much over that. By a learned potential, the surface with 2 CH₃ on its Fe atom and 2 F fewer is metastable by about 1.0 eV. HSE06-D3(BJ) is less sure here. Its own record lists a doubt.", "r²SCAN+rVV10": 2.07, "HSE06-D3(BJ)": 2.19, "rev-vdW-DF2": 1.74, "RPBE": 2.13}, {"member": "Cl", "note": "[Fe with 1 Cl] + HCl → [Fe with 2 Cl] + HF. By a learned potential, the surface with 2 Cl on its Fe atom and 2 F fewer is metastable by about 0.7 eV. HSE06-D3(BJ) is less sure here.", "r²SCAN+rVV10": 0.13, "HSE06-D3(BJ)": 0.28, "rev-vdW-DF2": 0.19, "RPBE": 0.6, "ωB97M-V": 0.17}, {"member": "acac", "note": "[Fe with 1 acac] + Hacac → [Fe with 2 acac] + HF. acac is acetylacetonate. By a learned potential, the surface with 2 acac on its Fe atom and 2 F fewer is metastable by about 1.1 eV. HSE06-D3(BJ) is less sure here.", "r²SCAN+rVV10": 0.18, "HSE06-D3(BJ)": 0.36, "rev-vdW-DF2": 0.39, "RPBE": 1.61}, {"member": "hfac", "note": "[Fe with 1 hfac] + Hhfac → [Fe with 2 hfac] + HF. hfac is hexafluoroacetylacetonate. By a learned potential, the surface with 2 hfac on its Fe atom and 2 F fewer is metastable by about 1.4 eV. HSE06-D3(BJ) is less sure here.", "r²SCAN+rVV10": 0.46, "HSE06-D3(BJ)": 0.79, "rev-vdW-DF2": 0.64, "RPBE": 1.91, "ωB97M-V": 0.47}], "agreement": {"margin": 0.03, "all methods but RPBE": {"on_each_member's_sign": {"agree": 4, "disagree": 0}, "on_each_pair's_order": {"agree": 6, "disagree": 0}}, "all methods": {"on_each_member's_sign": {"agree": 4, "disagree": 0}, "on_each_pair's_order": {"agree": 6, "disagree": 0}}, "HSE06-D3(BJ) against r²SCAN+rVV10": {"on_each_member's_sign": {"agree": 4, "disagree": 0}, "on_each_pair's_order": {"agree": 6, "disagree": 0}, "mean_difference": 0.195, "mean_absolute_difference_as_percent_of_the_mean_size": 27.5, "mean_absolute_difference_in_changes_between_members_as_percent_of_their_mean_size": 10.8}, "rev-vdW-DF2 against r²SCAN+rVV10": {"on_each_member's_sign": {"agree": 4, "disagree": 0}, "on_each_pair's_order": {"agree": 6, "disagree": 0}, "mean_difference": 0.03, "mean_absolute_difference_as_percent_of_the_mean_size": 27.5, "mean_absolute_difference_in_changes_between_members_as_percent_of_their_mean_size": 28.5}, "ωB97M-V against r²SCAN+rVV10": {"on_each_member's_sign": {"agree": 2, "disagree": 0}, "on_each_pair's_order": {"agree": 1, "disagree": 0}, "mean_difference": 0.025, "mean_absolute_difference_as_percent_of_the_mean_size": 8.5, "mean_absolute_difference_in_changes_between_members_as_percent_of_their_mean_size": 9.1}, "RPBE against r²SCAN+rVV10": {"on_each_member's_sign": {"agree": 4, "disagree": 0}, "on_each_pair's_order": {"agree": 6, "disagree": 0}, "mean_difference": 0.853, "mean_absolute_difference_as_percent_of_the_mean_size": 120.1, "mean_absolute_difference_in_changes_between_members_as_percent_of_their_mean_size": 84.1}}}, {"quantity": "the energy for the atom to leave with its ligands, in eV", "methods_and_checks": ["A model of a step in thermal atomic layer etching. Materials and reagents are varied systematically, so this pair needn't be a known or workable etch. Each value is the energy of its equation's right side less the left, so a large positive one is a very unfavourable step. What isn't in square brackets is a gas. Each gas is the one written molecule, though some would condense or form dimers, as those of Al and Ga do strongly. Plane-wave PAW DFT, with no zero-point terms. Learned potentials proposed the structures, r²SCAN+rVV10 converged them, and any other method is a single point on those. RPBE has no dispersion term, so can put a state that dispersion binds, as it does a large adsorbed molecule, far too high. This sort missed our check against the temperatures at which chlorosilanes and TiCl₄ begin to etch fluoride powders, which tests only an order. Over 17 cases, the energy of an atom's whole removal from one flat face in r²SCAN+rVV10 put 28 of 38 like pairs (74%) in the measured order, where the mark was 75% and chance gives 50%. Those cases rest on seven slabs, and no other ligand or sort of surface was tested. With two or more ligands on the atom, one search alone can miss a far lower form. "], "members": [{"member": "CH₃", "note": "[Fe with 2 CH₃] → [vacancy] + FeF(CH₃)₂. In the surface with 2 CH₃ on its Fe atom and 2 F fewer, the gap has all but closed in r²SCAN+rVV10, and the methods can differ much over that. By a learned potential, the surface with 2 CH₃ on its Fe atom and 2 F fewer is metastable by about 1.0 eV. In r²SCAN+rVV10 the vacancy can heal by 0.5 eV. HSE06-D3(BJ) is less sure here. Its own record lists a doubt.", "r²SCAN+rVV10": 3.9, "HSE06-D3(BJ)": 3.1, "rev-vdW-DF2": 3.28, "RPBE": 1.3}, {"member": "Cl", "note": "[Fe with 2 Cl] → [vacancy] + FeFCl₂. By a learned potential, the surface with 2 Cl on its Fe atom and 2 F fewer is metastable by about 0.7 eV. In r²SCAN+rVV10 the vacancy can heal by 0.5 eV. HSE06-D3(BJ) is less sure here.", "r²SCAN+rVV10": 4.21, "HSE06-D3(BJ)": 3.4, "rev-vdW-DF2": 3.05, "RPBE": 1.05, "ωB97M-V": 4.27}, {"member": "acac", "note": "[Fe with 2 acac] → [vacancy] + FeF(acac)₂. By a learned potential, the surface with 2 acac on its Fe atom and 2 F fewer is metastable by about 1.1 eV. In r²SCAN+rVV10 the vacancy can heal by 0.5 eV. HSE06-D3(BJ) is less sure here.", "r²SCAN+rVV10": 4.56, "HSE06-D3(BJ)": 3.58, "rev-vdW-DF2": 3.39, "RPBE": 0.21, "ωB97M-V": 4.58}, {"member": "hfac", "note": "[Fe with 2 hfac] → [vacancy] + FeF(hfac)₂. By a learned potential, the surface with 2 hfac on its Fe atom and 2 F fewer is metastable by about 1.4 eV. In r²SCAN+rVV10 the vacancy can heal by 0.5 eV. HSE06-D3(BJ) is less sure here.", "r²SCAN+rVV10": 4.13, "HSE06-D3(BJ)": 2.85, "rev-vdW-DF2": 2.78, "ωB97M-V": 4.09}]}, {"quantity": "the energy of the whole removal from this site, in eV", "methods_and_checks": ["A model of a step in thermal atomic layer etching. Materials and reagents are varied systematically, so this pair needn't be a known or workable etch. Each value is the energy of its equation's right side less the left, so a large positive one is a very unfavourable step. What isn't in square brackets is a gas. Each gas is the one written molecule, though some would condense or form dimers, as those of Al and Ga do strongly. Plane-wave PAW DFT, with no zero-point terms. Learned potentials proposed the structures, r²SCAN+rVV10 converged them, and any other method is a single point on those. RPBE has no dispersion term, so can put a state that dispersion binds, as it does a large adsorbed molecule, far too high. This sort missed our check against the temperatures at which chlorosilanes and TiCl₄ begin to etch fluoride powders, which tests only an order. Over 17 cases, the energy of an atom's whole removal from one flat face in r²SCAN+rVV10 put 28 of 38 like pairs (74%) in the measured order, where the mark was 75% and chance gives 50%. Those cases rest on seven slabs, and no other ligand or sort of surface was tested. With two or more ligands on the atom, one search alone can miss a far lower form. "], "members": [{"member": "CH₃", "note": "[surface] + 2 CH₄ → [vacancy] + FeF(CH₃)₂ + 2 HF. The Fe ion's spin changes, on which methods differ much. In r²SCAN+rVV10 the vacancy can heal by 0.5 eV. HSE06-D3(BJ) is less sure here. Its own record lists a doubt.", "r²SCAN+rVV10": 7.45, "HSE06-D3(BJ)": 6.85, "rev-vdW-DF2": 6.06, "RPBE": 4.8, "ωB97M-V": 7.38}, {"member": "Cl", "note": "[surface] + 2 HCl → [vacancy] + FeFCl₂ + 2 HF. In r²SCAN+rVV10 the vacancy can heal by 0.5 eV. HSE06-D3(BJ) is less sure here.", "r²SCAN+rVV10": 4.25, "HSE06-D3(BJ)": 3.69, "rev-vdW-DF2": 3.2, "RPBE": 1.89, "ωB97M-V": 4.35}, {"member": "acac", "note": "[surface] + 2 Hacac → [vacancy] + FeF(acac)₂ + 2 HF. In r²SCAN+rVV10 the vacancy can heal by 0.5 eV. HSE06-D3(BJ) is less sure here.", "r²SCAN+rVV10": 3.67, "HSE06-D3(BJ)": 3.2, "rev-vdW-DF2": 2.93, "RPBE": 1.96, "ωB97M-V": 3.61}, {"member": "hfac", "note": "[surface] + 2 Hhfac → [vacancy] + FeF(hfac)₂ + 2 HF. In r²SCAN+rVV10 the vacancy can heal by 0.5 eV. HSE06-D3(BJ) is less sure here.", "r²SCAN+rVV10": 3.66, "HSE06-D3(BJ)": 3.2, "rev-vdW-DF2": 2.91, "RPBE": 1.96, "ωB97M-V": 3.66}], "agreement": {"margin": 0.03, "all methods but RPBE": {"on_each_member's_sign": {"agree": 4, "disagree": 0}, "on_each_pair's_order": {"agree": 5, "disagree": 0, "too_close_to_tell": 1}}, "all methods": {"on_each_member's_sign": {"agree": 4, "disagree": 0}, "on_each_pair's_order": {"agree": 3, "disagree": 2, "too_close_to_tell": 1}}, "HSE06-D3(BJ) against r²SCAN+rVV10": {"on_each_member's_sign": {"agree": 4, "disagree": 0}, "on_each_pair's_order": {"agree": 5, "disagree": 0, "too_close_to_tell": 1}, "mean_difference": -0.523, "mean_absolute_difference_as_percent_of_the_mean_size": 11.0, "mean_absolute_difference_in_changes_between_members_as_percent_of_their_mean_size": 4.3}, "rev-vdW-DF2 against r²SCAN+rVV10": {"on_each_member's_sign": {"agree": 4, "disagree": 0}, "on_each_pair's_order": {"agree": 5, "disagree": 0, "too_close_to_tell": 1}, "mean_difference": -0.983, "mean_absolute_difference_as_percent_of_the_mean_size": 20.7, "mean_absolute_difference_in_changes_between_members_as_percent_of_their_mean_size": 18.8}, "ωB97M-V against r²SCAN+rVV10": {"on_each_member's_sign": {"agree": 4, "disagree": 0}, "on_each_pair's_order": {"agree": 5, "disagree": 0, "too_close_to_tell": 1}, "mean_difference": -0.0075, "mean_absolute_difference_as_percent_of_the_mean_size": 1.2, "mean_absolute_difference_in_changes_between_members_as_percent_of_their_mean_size": 4.8}, "RPBE against r²SCAN+rVV10": {"on_each_member's_sign": {"agree": 4, "disagree": 0}, "on_each_pair's_order": {"agree": 3, "disagree": 2, "too_close_to_tell": 1}, "mean_difference": -2.11, "mean_absolute_difference_as_percent_of_the_mean_size": 44.2, "mean_absolute_difference_in_changes_between_members_as_percent_of_their_mean_size": 29.3}}}, {"quantity": "the energy of the whole removal from the bulk crystal, in eV", "methods_and_checks": ["A model of a step in thermal atomic layer etching. Materials and reagents are varied systematically, so this pair needn't be a known or workable etch. Each value is the energy of its equation's right side less the left, so a large positive one is a very unfavourable step. What isn't in square brackets is a gas. Each gas is the one written molecule, though some would condense or form dimers, as those of Al and Ga do strongly. Plane-wave PAW DFT, with no zero-point terms. Learned potentials proposed the structures, r²SCAN+rVV10 converged them, and any other method is a single point on those. RPBE has no dispersion term, so can put a state that dispersion binds, as it does a large adsorbed molecule, far too high. This sort missed our check against the temperatures at which chlorosilanes and TiCl₄ begin to etch fluoride powders, which tests only an order. Over 17 cases, the energy of an atom's whole removal from one flat face in r²SCAN+rVV10 put 28 of 38 like pairs (74%) in the measured order, where the mark was 75% and chance gives 50%. Those cases rest on seven slabs, and no other ligand or sort of surface was tested. With two or more ligands on the atom, one search alone can miss a far lower form. "], "members": [{"member": "CH₃", "note": "[Fe's share of the crystal] + 2 CH₄ → FeF(CH₃)₂ + 2 HF. The Fe ion's spin changes, on which methods differ much. Its own record lists a doubt.", "r²SCAN+rVV10": 5.51, "HSE06-D3(BJ)": 5.07, "rev-vdW-DF2": 4.41, "RPBE": 3.51, "ωB97M-V": 5.44}, {"member": "Cl", "note": "[Fe's share of the crystal] + 2 HCl → FeFCl₂ + 2 HF.", "r²SCAN+rVV10": 2.32, "HSE06-D3(BJ)": 1.91, "rev-vdW-DF2": 1.56, "RPBE": 0.6, "ωB97M-V": 2.41}, {"member": "acac", "note": "[Fe's share of the crystal] + 2 Hacac → FeF(acac)₂ + 2 HF.", "r²SCAN+rVV10": 1.74, "HSE06-D3(BJ)": 1.42, "rev-vdW-DF2": 1.28, "RPBE": 0.67, "ωB97M-V": 1.66}, {"member": "hfac", "note": "[Fe's share of the crystal] + 2 Hhfac → FeF(hfac)₂ + 2 HF.", "r²SCAN+rVV10": 1.72, "HSE06-D3(BJ)": 1.42, "rev-vdW-DF2": 1.27, "RPBE": 0.67, "ωB97M-V": 1.71}], "agreement": {"margin": 0.03, "all methods but RPBE": {"on_each_member's_sign": {"agree": 4, "disagree": 0}, "on_each_pair's_order": {"agree": 5, "disagree": 0, "too_close_to_tell": 1}}, "all methods": {"on_each_member's_sign": {"agree": 4, "disagree": 0}, "on_each_pair's_order": {"agree": 3, "disagree": 2, "too_close_to_tell": 1}}, "HSE06-D3(BJ) against r²SCAN+rVV10": {"on_each_member's_sign": {"agree": 4, "disagree": 0}, "on_each_pair's_order": {"agree": 5, "disagree": 0, "too_close_to_tell": 1}, "mean_difference": -0.367, "mean_absolute_difference_as_percent_of_the_mean_size": 13.0, "mean_absolute_difference_in_changes_between_members_as_percent_of_their_mean_size": 4.3}, "rev-vdW-DF2 against r²SCAN+rVV10": {"on_each_member's_sign": {"agree": 4, "disagree": 0}, "on_each_pair's_order": {"agree": 5, "disagree": 0, "too_close_to_tell": 1}, "mean_difference": -0.692, "mean_absolute_difference_as_percent_of_the_mean_size": 24.5, "mean_absolute_difference_in_changes_between_members_as_percent_of_their_mean_size": 18.8}, "ωB97M-V against r²SCAN+rVV10": {"on_each_member's_sign": {"agree": 4, "disagree": 0}, "on_each_pair's_order": {"agree": 5, "disagree": 0, "too_close_to_tell": 1}, "mean_difference": -0.0175, "mean_absolute_difference_as_percent_of_the_mean_size": 2.2, "mean_absolute_difference_in_changes_between_members_as_percent_of_their_mean_size": 4.8}, "RPBE against r²SCAN+rVV10": {"on_each_member's_sign": {"agree": 4, "disagree": 0}, "on_each_pair's_order": {"agree": 3, "disagree": 2, "too_close_to_tell": 1}, "mean_difference": -1.46, "mean_absolute_difference_as_percent_of_the_mean_size": 51.7, "mean_absolute_difference_in_changes_between_members_as_percent_of_their_mean_size": 29.3}}}]}